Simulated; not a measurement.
{"formula": "CaPt2", "space_group": "Fd-3m", "property": "surface energy and work function", "of": {"face": "(1 0 0)", "termination": "half a plane of Pt, with Ca at 0.96 Å beneath it as cut"}, "method": {"name": "r²SCAN on a slab", "program": "dft", "known_error": "In our r²SCAN tests, work functions were 0.2 eV too low on average and up to 0.7 (37 faces of 16 crystals), and five elements' mean surface energies within 21% of measurement; compounds' are untested."}, "notes": ["The surface stress is rough: in our test on one face of a metal, it went from 0.8 to 1.9 N/m with the mesh and the thickness.", "The cut leaves half of one plane on each side, and a face that ends in a whole plane can have very different values.", "The cut breaks 34.2 Ca–Pt (3.17 Å), 13.7 Pt–Pt (2.71 Å) and 6.8 Ca–Ca (3.31 Å) bonds per nm², for the two new faces together.", "The slab is bare and stoichiometric. A learned potential (PET-OMat) chose its cut and starting positions, from which r²SCAN relaxed it. A reconstruction may have been missed, and no other thickness was tried.", "The values leave out spin–orbit coupling."], "values": {"surface_energy_J_per_m2": 1.43, "work_function_eV": 3.7, "tensile_surface_stress_averaged_over_directions_N_per_m": 1.6, "outer_atoms_move_out_from_slab_middle_A": {"Pt": -0.18}}, "structure": {"origin_choice": 2, "cell": {"a": 7.652}, "sites": [["Ca", "8a", 0.125, 0.125, 0.125], ["Pt", "16d", 0.5, 0.5, 0.5]], "relaxed_in": "r²SCAN", "starting_structure": "a calculated one from the Materials Project", "slab": {"atoms": 48, "thickness_A": 15.3, "surface_cell": {"a": 5.41, "b": 10.82, "gamma": 90.0}}}, "ground_state": {"method": "r²SCAN", "program": "dft", "energy_above_hull_meV_per_atom": 0, "magnetic_order": "none"}, "notes_on_the_results": {"notes": ["Another cut of this face gives 1.48 J/m², as the mean of its two sides.", "Another cut of this face gives 1.38 J/m²."]}, "run_times": {"this_property": ["The learned potential PET-OMat, first guess at the structure, which DFT may not use (6 atoms): 10 s on 4 vCPUs (Intel Xeon).", "The learned potential PET-OMat, screening and relaxations of candidate slabs, 3 runs (at most 112 atoms): from 34 s (1 face) to 1.9 min (7 faces) on 16 vCPUs (Intel Xeon), summing to 3.0 min.", "r²SCAN relaxation in a fixed cell, 3 runs (cell with vacuum): from 4 s (24 atoms, 49 k-points, 4 steps) to 5 s (48 atoms, 28 k-points, 6 steps) on one H100 GPU, summing to 14 s.", "r²SCAN relaxation in a fixed cell, 4 runs (cell with vacuum): from 35 s (30 atoms, 35 k-points, 4 steps) to 72 s (30 atoms, 35 k-points, 5 steps) on 16 vCPUs (AMD EPYC), summing to 3.5 min.", "r²SCAN single point, 7 runs: from 26 s (6 atoms, 1,500 k-points) to 3.1 min (48 atoms, 64 k-points, cell with vacuum) on 4 vCPUs, summing to 9.3 min.", "r²SCAN single point (48 atoms, 60 k-points, cell with vacuum): 5 s on one H100 GPU.", "r²SCAN single point, 5 runs: from 40 s (12 atoms, 850 k-points) to 1.8 min (30 atoms, 80 k-points, cell with vacuum) on 16 vCPUs (AMD EPYC), summing to 5.8 min.", "Together these used 3.9 vCPU-hours and 19 s of an H100.", "These runs were for 7 cuts of its faces together."]}}